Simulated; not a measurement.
{"formula": "AlVMoO7", "space_group": "Pnma", "property": "dielectric response", "method": {"name": "r²SCAN perturbation theory, at 0 K", "program": "dft", "known_error": "In our tests against measurements, in r²SCAN, electronic permittivities under 5, in transition metals' compounds, were typically 10% off (4 crystals), and static ones under 20 were 4% off (85, mostly measured at room temperature)."}, "notes": ["The indices and the reflectance, at normal incidence, hold well below the gap and above the vibrations, and the polarisability is by Clausius and Mossotti's relation. A single permittivity is a mean over directions, and the single index and the reflectance follow from the mean electronic permittivity. The principal indices are listed lowest first, and the birefringence is their spread.", "Tensors have x along a and y in the plane of a and b, and a Born tensor is that of the atom at its site's listed position, with a row for each direction of the field. An element's sites are numbered in the structure's order.", "The listed frequencies are harmonic, at Γ and transverse, with each degenerate set given once. Stability away from Γ wasn't calculated.", "The remaining notes are on the crystal's structure and ground state.", "In our tests on thirteen oxides of pentavalent V, the gap in r²SCAN was from 13% narrower than the measured one to 30% wider, and more often wider."], "values": {"static_permittivity": 9.05, "electronic_permittivity": 3.42, "ionic_permittivity": 5.63, "refractive_index": 1.85, "principal_refractive_indices": [1.761, 1.791, 1.989], "birefringence": 0.229, "reflectance_below_the_gap": 0.089, "electronic_polarisability_Å3_per_formula_unit": 15.0, "static_permittivity_tensor": [[6.23, 0, 0], [0, 14.6, 0], [0, 0, 6.32]], "electronic_permittivity_tensor": [[3.1, 0, 0], [0, 3.96, 0], [0, 0, 3.21]], "born_charges_e": [{"site": "Al", "mean": 4.33, "tensor": [[4.4, 0, -0.04], [0, 4.16, 0], [0.26, 0, 4.42]]}, {"site": "V", "mean": 3.81, "tensor": [[2.17, 0, 0.29], [0, 6.57, 0], [0.06, 0, 2.68]]}, {"site": "Mo", "mean": 4.15, "tensor": [[4.27, 0, 0.22], [0, 4.0, 0], [0.12, 0, 4.18]]}, {"site": "O1", "mean": -0.98, "tensor": [[-0.97, 0, -0.7], [0, -0.56, 0], [-0.75, 0, -1.41]]}, {"site": "O2", "mean": -1.94, "tensor": [[-3.21, 0, -1.42], [0, -0.87, 0], [-1.39, 0, -1.73]]}, {"site": "O3", "mean": -1.67, "tensor": [[-2.64, 0, 1.11], [0, -0.89, 0], [0.97, 0, -1.47]]}, {"site": "O4", "mean": -2.07, "tensor": [[-1.16, -0.43, 0.39], [-0.8, -3.68, -0.52], [0.39, -0.12, -1.39]]}, {"site": "O5", "mean": -1.77, "tensor": [[-0.86, 0.22, 0.1], [0.16, -2.52, -1.46], [0.08, -1.24, -1.94]]}], "infrared_active_frequencies_cm-1": [67, 76, 88, 128, 151, 159, 180, 195, 216, 219, 228, 251, 252, 264, 281, 292, 302, 311, 336, 340, 352, 367, 388, 397, 416, 423, 431, 434, 477, 481, 492, 583, 601, 604, 783, 791, 895, 900, 912, 996, 1008, 1039, 1050, 1064, 1071], "permittivity_that_each_adds": [0.43, 0.07, 0.03, 0.04, 0.05, 0.0, 0.01, 0.01, 0.0, 0.03, 0.0, 0.01, 0.0, 0.01, 0.1, 0.97, 0.08, 0.05, 0.15, 1.15, 0.02, 0.21, 0.0, 0.17, 0.09, 0.02, 0.17, 0.48, 0.26, 0.01, 0.02, 0.31, 0.06, 0.01, 0.0, 0.04, 0.13, 0.19, 0.18, 0.01, 0.0, 0.0, 0.04, 0.01, 0.01], "other_optical_frequencies_cm-1": [42, 64, 64, 69, 86, 89, 96, 116, 118, 143, 146, 147, 163, 170, 177, 191, 202, 211, 219, 221, 235, 240, 243, 246, 267, 290, 300, 304, 308, 310, 311, 315, 320, 327, 336, 348, 350, 356, 369, 376, 388, 388, 389, 396, 398, 434, 436, 437, 440, 469, 474, 496, 511, 513, 520, 524, 583, 701, 702, 771, 771, 876, 896, 897, 898, 901, 918, 1018, 1046, 1048, 1075, 1083], "highest_polar_longitudinal_frequency_cm-1": 1093}, "structure": {"cell": {"a": 12.788, "b": 5.372, "c": 8.171}, "sites": [["Al", "4c", 0.1123, 0.25, 0.2346], ["V", "4c", 0.0132, 0.25, 0.5695], ["Mo", "4c", 0.3555, 0.25, 0.454], ["O", "4c", 0.0921, 0.25, 0.7177], ["O", "4c", 0.2468, 0.25, 0.322], ["O", "4c", 0.4731, 0.25, 0.3423], ["O", "8d", 0.07, 0.0209, 0.4026], ["O", "8d", 0.1482, 0.008, 0.0848]], "relaxed_in": "r²SCAN", "starting_structure": "a measured one from the Crystallography Open Database"}, "ground_state": {"method": "r²SCAN", "program": "dft", "energy_above_hull_meV_per_atom": 1, "magnetic_order": "none"}, "notes_on_the_results": {"notes": ["Of the 5.63 that the ions add to the mean permittivity, 1.15 comes from the vibration at 340 cm⁻¹ (kinetic energy 76% O and 12% Mo), 0.97 from that at 292 cm⁻¹ (83% O and 14% V) and 0.48 from that at 434 cm⁻¹ (51% Al and 43% O). The lowest vibration that adds 0.1 or more is at 67 cm⁻¹ (82% O), and adds 0.43. The polar vibrations' mean frequency, weighted by what each adds and taken over inverse squares, is 191 cm⁻¹.", "The lowest optical vibration's kinetic energy is 50% O and 37% Mo, and the highest one's 79% O and 18% V.", "The structure's symmetry forbids piezoelectricity."]}, "run_times": {"this_property": ["r²SCAN DFPT Γ-point phonons, permittivity and Born charges with their ground state (40 atoms, 36 k-points, further k-points of its own for the field's response): 2.4 min on 16 vCPUs (AMD EPYC)."]}}